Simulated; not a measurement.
{"series": "Nb adatoms at steps of Zr", "what_changes": "the step", "about": "These values are gathered from the members' own records, and the series may have further members that aren't given here. A pair of members is compared in the methods that have both. The methods disagree on it if two put it in opposite orders, each by more than any stated margin, and it's otherwise too close to tell if one is within that margin. Signs are counted likewise. A percentage is null where the mean size is within the margin. Agreement between methods doesn't show that they're right.", "quantities": [{"quantity": "barrier for hopping along the step's foot, in eV", "methods_and_checks": ["Plane-wave PAW in the DFT code. Sites and paths were searched on a learned potential that was corrected to each member's first method, and were converged in every semilocal one, while any hybrid's values are single points. The steps lie only four to six rows apart, and wider terraces weren't tried. That, the slab's thinness and its k-mesh can each move a small value by a large part of itself. A barrier for hopping is the highest saddle on the lowest route that was found from the adatom's lowest site to a copy of it, less that site's energy. Against 5 measured barriers along steps, r²SCAN+rVV10's median error is 35% (0.27 eV), and against 10 measured Ehrlich–Schwoebel barriers it is 0.15 eV (120% of their mean size), with 0.68 eV the worst. PBEsol's are 39% and 136%, and RPBE's 30% and 98%. Always guessing the median measured value would err by 18% and 0.05 eV (44%), so both miss our marks. It was noticed afterwards that one measured descent probably counts from a trap at the step's brink. Counted so, r²SCAN+rVV10's median error falls to 0.10 eV (85%), which still misses. Real steps have kinks, at which descent can be easier."], "members": [{"member": "a B step (with a triangular microfacet) of Zr(0001)", "note": "Its own record lists a doubt, and the adatom is only metastable on the surface.", "PBEsol": 0.279, "r²SCAN+rVV10": 0.274, "RPBE": 0.238}, {"member": "an A step (with a square microfacet) of Zr(0001)", "note": "Its own record lists a doubt, and the adatom is only metastable on the surface.", "PBEsol": 0.424, "r²SCAN+rVV10": 0.449, "RPBE": 0.458}], "agreement": {"margin": 0.02, "all methods": {"on_each_member's_sign": {"agree": 2, "disagree": 0}, "on_each_pair's_order": {"agree": 1, "disagree": 0}}, "r²SCAN+rVV10 against PBEsol": {"on_each_member's_sign": {"agree": 2, "disagree": 0}, "on_each_pair's_order": {"agree": 1, "disagree": 0}, "mean_difference": 0.01, "mean_absolute_difference_as_percent_of_the_mean_size": 4.3, "mean_absolute_difference_in_changes_between_members_as_percent_of_their_mean_size": 20.7}, "RPBE against PBEsol": {"on_each_member's_sign": {"agree": 2, "disagree": 0}, "on_each_pair's_order": {"agree": 1, "disagree": 0}, "mean_difference": -0.0035, "mean_absolute_difference_as_percent_of_the_mean_size": 10.7, "mean_absolute_difference_in_changes_between_members_as_percent_of_their_mean_size": 51.7}}}, {"quantity": "adsorption energy at the step's foot, in eV", "methods_and_checks": ["Plane-wave PAW in the DFT code. Sites and paths were searched on a learned potential that was corrected to each member's first method, and were converged in every semilocal one, while any hybrid's values are single points. The steps lie only four to six rows apart, and wider terraces weren't tried. That, the slab's thinness and its k-mesh can each move a small value by a large part of itself. An adsorption energy is from the clean slab and the free atom, and is negative where the atom binds. Against 26 measured adsorption energies of metal atoms, nearly all on metals, r²SCAN+rVV10's median error is 26% (0.53 eV; always guessing the measured median gives 15%), and it binds too strongly in 21. That misses our mark of 10%."], "members": [{"member": "a B step (with a triangular microfacet) of Zr(0001)", "note": "Its own record lists a doubt, and the adatom is only metastable on the surface.", "PBEsol": -6.843, "r²SCAN+rVV10": -5.841, "RPBE": -5.628}, {"member": "an A step (with a square microfacet) of Zr(0001)", "note": "Its own record lists a doubt, and the adatom is only metastable on the surface.", "PBEsol": -6.757, "r²SCAN+rVV10": -5.706, "RPBE": -5.481}], "agreement": {"margin": 0.02, "all methods": {"on_each_member's_sign": {"agree": 2, "disagree": 0}, "on_each_pair's_order": {"agree": 1, "disagree": 0}}, "r²SCAN+rVV10 against PBEsol": {"on_each_member's_sign": {"agree": 2, "disagree": 0}, "on_each_pair's_order": {"agree": 1, "disagree": 0}, "mean_difference": 1.03, "mean_absolute_difference_as_percent_of_the_mean_size": 15.1, "mean_absolute_difference_in_changes_between_members_as_percent_of_their_mean_size": 57.0}, "RPBE against PBEsol": {"on_each_member's_sign": {"agree": 2, "disagree": 0}, "on_each_pair's_order": {"agree": 1, "disagree": 0}, "mean_difference": 1.25, "mean_absolute_difference_as_percent_of_the_mean_size": 18.3, "mean_absolute_difference_in_changes_between_members_as_percent_of_their_mean_size": 70.9}}}]}